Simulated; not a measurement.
{"formula": "CsK2NpO5", "space_group": "Immm", "property": "refractive index and optical absorption", "method": {"name": "r²SCAN by independent particles, moved to HSE06's gap, without excitons, local fields, phonons or spin–orbit coupling", "program": "dft", "known_error": "In our tests on 54 crystals with direct gaps over 1.2 eV, it missed the refractive index measured below the gap by 3% on average, while Abbe numbers were about a quarter too high, and absorption near the edge was often only half the measured."}, "notes": ["The onsets share the error of HSE06's gap. In our three tests on gaps that end in an empty f level, HSE06 without spin–orbit coupling lay 0 to 1.1 eV above the measured optical gap.", "The remaining notes are on the crystal's structure and ground state.", "Where empty 5f levels set the gap, that in r²SCAN can be far narrower than a hybrid functional's, and we haven't tested it against measurement.", "With spin–orbit coupling a gap in r²SCAN is usually too narrow, so it needn't be nearer the real one than the gap without."], "caution": "Some of these results are doubtful; see the notes after them.", "structure": {"cell": {"a": 4.376, "b": 6.553, "c": 12.072}, "sites": [["Cs", "2a", 0, 0, 0], ["K", "4j", 0.5, 0, 0.273], ["Np", "2c", 0.5, 0.5, 0], ["O", "2d", 0.5, 0, 0.5], ["O", "8l", 0, 0.2065, 0.3843]], "relaxed_in": "r²SCAN", "starting_structure": "a calculated one from the Alexandria database"}, "values": {"refractive_index_at_long_wavelengths": 1.86, "electronic_permittivity": 3.45, "refractive_index_at_589_nm": 1.91, "refractive_index_at_589_nm_by_polarisation": {"along a": 1.91, "along b": 1.91, "along c": 1.92}, "birefringence_at_long_wavelengths": 0.034, "birefringence_at_589_nm": 0.012, "abbe_number": 20, "onset_of_direct_absorption_at_1_per_μm_eV": 4.08, "onset_above_band_gap_eV": 0.99, "onset_of_direct_absorption_at_10_per_μm_eV": 4.12, "direct_absorption_at_589_nm_per_μm": 0, "efficiency_of_an_ideal_solar_cell_0.5_μm_thick_by_direct_absorption_percent": 0.7}, "ground_state": {"method": "r²SCAN", "program": "dft", "energy_above_hull_meV_per_atom": 0, "magnetic_order": "none"}, "notes_on_the_results": {"notes": ["Every transition is moved up by 1.76 eV, which makes the least direct gap 3.15 eV, as in HSE06. The band gap in HSE06 is 3.10 eV, and without phonons nothing is absorbed between the two.", "The transition across r²SCAN's least direct gap, at Γ, is forbidden or nearly so: its Kane energy 2|p|²/m is under 0.01 eV. No transition at that point up to 3.0 eV higher has a mean Kane energy of 1 eV.", "Direct absorption that is under 1 per μm, but can still matter in a thick piece, begins at the least direct gap of 3.15 eV.", "Some polarisation reaches 1 per μm at 3.35 eV, but from 3.47 to 4.08 eV none does, and only at 4.16 eV do they all. By axis, it is first reached at 4.08 eV along a, 3.35 eV along b and 4.12 eV along c. In between, the strongest absorption falls back to 0.06 per μm, at 4.04 eV.", "Up to 10 eV, the mean ε₂, smoothed by 0.1 eV, has 5 peaks, of which the lowest in energy and the most prominent are 3.9 at 4.2 eV, 3.1 at 6.2 eV, 5.3 at 8.2 eV and 5.5 at 9.6 eV.", "Sunlight (AM1.5G) offers 1.4 mA/cm² above the band gap of 3.10 eV, of which a film 500 nm thick on a mirror, with no reflection at its front, absorbs 0.3 by direct transitions. With only the radiative loss of a perfect absorber with that gap, a film's efficiency would be 0.7%. That is as uncertain as the absorption near the edge.", "The shift exceeds the gap that it corrects, so the strength of the absorption near the edge is uncertain. With an empty 5f shell, the real absorption can begin far under HSE06's gap. UO₃'s begins about 1 eV under it (Wei et al., Chem. Sci. 16, 6744, 2025), and uranyl salts absorb from 2.5 eV (Skrodzki et al., Sci. Rep. 8, 11629, 2018), though our HSE06 gives UO₂F₂ a gap of 5.0 eV. If p, d or f levels of Np form a band edge, spin–orbit coupling mixes them, which can brighten a weak or forbidden transition, though not one that parity forbids, and can shrink the spread between polarisations. r²SCAN misplaces the f levels of Np, so the transitions from or to them are unreliable.", "Spin–orbit coupling, which is left out, narrows the least direct gap by 0.42 eV, and may move the onsets by as much. The Abbe number would be lower, with the edge so near to blue light. A solar cell's efficiency could be far from this one.", "A weaker band lies below the main absorption, and the onset at 1 per μm may be either's."]}, "run_times": {"this_property": ["HSE06 single point with band energies (9 atoms, 96 k-points, bands at 2 k-points): 54 s on 16 vCPUs (Intel Xeon).", "r²SCAN single point with independent-particle optics, 2 runs (9 atoms, 120 k-points): 23 s (1 k-point for the optics, 26 empty bands) and 3.0 min (47 empty bands, k·p interpolation between the k-points) on 4 vCPUs.", "Together these used 28 vCPU-minutes."]}}